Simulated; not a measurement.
{"formula": "Cs3ZnH5", "space_group": "I4/mcm", "property": "phonon spectrum", "method": {"name": "harmonic phonons by finite displacements in r²SCAN", "program": "The DFT code for the forces and phonopy 4.13 for the interpolation, with our own scripts for the force constants and sums", "known_error": "In our tests of r²SCAN on insulators without moments, the highest optical frequency at Γ, without any longitudinal shift, was typically 1.3% from the measured one (91 crystals) and the entropy at 298 K 1.2% (62), with nine in ten within about 6 and 4%, but one soft polar mode was 30% too low."}, "notes": ["The force constants are from frozen waves at 4 distinct wavevectors, on a superlattice that is at least 16 Å across.", "The LO–TO splitting is from Born charges and ε∞ found by perturbation theory with r²SCAN.", "The sums over the modes are given whether or not the crystal survives to each temperature, and leave out anharmonicity and thermal expansion.", "An instability between the calculated wavevectors could be missed, as could a weak one to a uniform strain.", "The Debye temperature is that of a Debye spectrum with the same mean frequency, and can lie far from the usual one, which rests on the sound waves.", "The dispersion's lines are in the reciprocal axes of the conventional cell, and run from Γ up to the wave that doubles the primitive cell. A point with * is interpolated, which is least sure for the lowest branches, and can make a real mode imaginary. At ζ = 0 the longitudinal modes have their shift for that direction.", "Wavevectors q are in the reciprocal axes of the conventional cell.", "The remaining notes are on the crystal's structure and ground state.", "The gap in r²SCAN is typically 20 to 30% too narrow, by our tests."], "structure": {"cell": {"a": 8.246, "c": 12.206}, "sites": [["Cs", "4a", 0, 0, 0.25], ["Cs", "8h", 0.1781, 0.6781, 0], ["Zn", "4b", 0, 0.5, 0.25], ["H", "4c", 0, 0, 0], ["H", "16l", 0.1149, 0.6149, 0.3297]], "relaxed_in": "r²SCAN", "starting_structure": "a calculated one from the Materials Project"}, "values": {"has_imaginary_modes": false, "highest_frequency_cm-1": 1516, "optical_frequencies_at_gamma_cm-1": [19, 19, 38, 38, 46, 46, 49, 53, 55, 56, 58, 59, 59, 60, 78, 87, 87, 88, 88, 98, 105, 300, 300, 316, 320, 328, 328, 531, 553, 553, 598, 621, 621, 628, 648, 648, 648, 675, 675, 681, 690, 714, 733, 1419, 1419, 1420, 1420, 1422, 1429, 1506, 1507], "frequencies_at_zone_boundary_cm-1": {"q = (1/2, 0, 1/2)": [26, 26, 30, 30, 38, 38, 43, 43, 46, 46, 55, 55, 58, 58, 60, 60, 71, 71, 87, 87, 92, 92, 104, 104, 316, 316, 320, 320, 324, 324, 590, 590, 598, 598, 603, 603, 636, 636, 658, 658, 690, 690, 703, 703, 726, 726, 1416, 1416, 1427, 1427, 1442, 1442, 1509, 1509], "q = (1/2, 1/2, 0)": [27, 28, 34, 35, 37, 38, 39, 42, 49, 51, 53, 53, 56, 57, 63, 63, 63, 75, 83, 88, 91, 99, 102, 105, 291, 305, 323, 326, 335, 345, 539, 556, 564, 598, 605, 624, 627, 628, 669, 690, 690, 690, 715, 718, 723, 723, 1413, 1420, 1423, 1426, 1441, 1444, 1507, 1512], "q = (0, 0, 1)": [33, 33, 35, 35, 37, 37, 41, 41, 42, 52, 52, 53, 59, 59, 62, 63, 72, 74, 83, 83, 90, 90, 100, 114, 296, 296, 323, 325, 339, 339, 546, 559, 559, 614, 620, 620, 627, 627, 665, 688, 689, 697, 708, 712, 712, 736, 1413, 1413, 1429, 1433, 1433, 1464, 1508, 1516]}, "dispersion_cm-1": {"(ζ, 0, 0)": {"ζ = 0": [0, 0, 0, 19, 19, 38, 40, 46, 46, 49, 53, 55, 56, 58, 59, 59, 60, 78, 87, 88, 88, 98, 105, 105, 300, 300, 316, 320, 328, 328, 531, 553, 585, 598, 621, 628, 648, 648, 648, 674, 675, 681, 690, 714, 733, 740, 1419, 1419, 1420, 1422, 1429, 1454, 1506, 1507], "ζ = 1/2*": [27, 29, 29, 30, 36, 41, 42, 43, 43, 47, 52, 57, 57, 59, 59, 61, 70, 71, 86, 87, 89, 99, 100, 107, 313, 315, 321, 322, 322, 324, 546, 587, 596, 602, 608, 620, 623, 640, 665, 672, 690, 690, 691, 705, 732, 733, 1414, 1418, 1426, 1427, 1442, 1442, 1508, 1511], "ζ = 1": [33, 33, 35, 35, 37, 37, 41, 41, 42, 52, 52, 53, 59, 59, 62, 63, 72, 74, 83, 83, 90, 90, 100, 114, 296, 296, 323, 325, 339, 339, 546, 559, 559, 614, 620, 620, 627, 627, 665, 688, 689, 697, 708, 712, 712, 736, 1413, 1413, 1429, 1433, 1433, 1464, 1508, 1516]}, "(ζ, ζ, 0)": {"ζ = 0": [0, 0, 0, 19, 19, 38, 40, 46, 46, 49, 53, 55, 56, 58, 59, 59, 60, 78, 87, 88, 88, 98, 105, 105, 300, 300, 316, 320, 328, 328, 531, 553, 585, 598, 621, 628, 648, 648, 648, 674, 675, 681, 690, 714, 733, 740, 1419, 1419, 1420, 1422, 1429, 1454, 1506, 1507], "ζ = 1/4*": [17, 21, 24, 25, 34, 38, 42, 43, 43, 53, 53, 55, 56, 57, 57, 59, 67, 75, 86, 87, 89, 98, 103, 106, 302, 311, 321, 322, 323, 331, 538, 557, 595, 600, 611, 631, 637, 638, 650, 674, 687, 690, 690, 715, 730, 736, 1414, 1420, 1421, 1425, 1432, 1452, 1507, 1509], "ζ = 1/2": [27, 28, 34, 35, 37, 38, 39, 42, 49, 51, 53, 53, 56, 57, 63, 63, 63, 75, 83, 88, 91, 99, 102, 105, 291, 305, 323, 326, 335, 345, 539, 556, 564, 598, 605, 624, 627, 628, 669, 690, 690, 690, 715, 718, 723, 723, 1413, 1420, 1423, 1426, 1441, 1444, 1507, 1512]}, "(0, 0, ζ)": {"ζ = 0": [0, 0, 0, 19, 19, 38, 38, 46, 46, 49, 53, 55, 56, 58, 59, 59, 60, 78, 87, 87, 88, 88, 105, 117, 300, 300, 316, 320, 328, 328, 553, 553, 564, 621, 621, 628, 648, 648, 648, 675, 675, 681, 690, 714, 728, 733, 1419, 1419, 1420, 1420, 1429, 1464, 1506, 1507], "ζ = 1/2*": [21, 21, 27, 27, 36, 38, 38, 44, 45, 45, 54, 54, 55, 59, 59, 66, 67, 75, 85, 85, 90, 90, 103, 116, 298, 298, 321, 323, 334, 334, 556, 556, 604, 614, 620, 620, 620, 634, 634, 686, 689, 696, 696, 708, 716, 732, 1415, 1415, 1427, 1427, 1429, 1465, 1506, 1511], "ζ = 1": [33, 33, 35, 35, 37, 37, 41, 41, 42, 52, 52, 53, 59, 59, 62, 63, 72, 74, 83, 83, 90, 90, 100, 114, 296, 296, 323, 325, 339, 339, 546, 559, 559, 614, 620, 620, 627, 627, 665, 688, 689, 697, 708, 712, 712, 736, 1413, 1413, 1429, 1433, 1433, 1464, 1508, 1516]}}, "density_of_states": {"bin_width_cm-1": 100, "percent_of_modes": [41, 3, 1, 10, 0, 6, 17, 6, 0, 0, 0, 0, 0, 0, 11, 4]}, "mean_frequency_cm-1": 469, "mean_frequency_by_element_cm-1": {"Cs": 50, "Zn": 119, "H": 790}, "debye_temperature_of_the_mean_frequency_K": 899, "widest_gap_cm-1": 673, "branch_groups": [{"branches": 24, "range_cm-1": [0, 117], "kinetic_energy_percent": {"Cs": 75, "Zn": 24}}, {"branches": 6, "range_cm-1": [291, 345], "kinetic_energy_percent": {"H": 100}}, {"branches": 16, "range_cm-1": [531, 740], "kinetic_energy_percent": {"H": 99}}, {"branches": 6, "range_cm-1": [1413, 1465], "kinetic_energy_percent": {"H": 99}}, {"branches": 2, "range_cm-1": [1506, 1516], "kinetic_energy_percent": {"H": 100}}], "zero_point_energy_meV_per_atom": 87.2, "vibrational_free_energy_meV_per_atom": {"50 K": 86, "100 K": 80, "200 K": 60, "298 K": 33, "600 K": -81, "1000 K": -284}, "vibrational_entropy_J_per_K_mol_atoms": {"50 K": 7.6, "100 K": 14.4, "200 K": 23.1, "298 K": 29.3, "600 K": 42.7, "1000 K": 54.2}, "isochoric_heat_capacity_J_per_K_mol_atoms": {"50 K": 8.7, "100 K": 11.0, "200 K": 14.3, "298 K": 16.9, "600 K": 21.2, "1000 K": 23.3}, "isochoric_specific_heat_at_298_K_J_per_g_K": 0.325, "mean_on_site_force_constant_N_per_m": {"Cs": 25, "Zn": 160, "H": 48}, "rms_displacement_along_one_axis_at_298_K_Å": {"Cs": 0.184, "Zn": 0.154, "H": 0.233}, "rms_displacement_along_one_axis_at_0_K_Å": {"Cs": 0.054, "Zn": 0.057, "H": 0.172}, "rms_displacement_by_axis_at_298_K_Å": {"Cs": {"c": 0.183, "perpendicular to c": 0.185}, "Zn": {"c": 0.141, "perpendicular to c": 0.16}, "H": {"c": 0.23, "perpendicular to c": 0.234}}}, "ground_state": {"method": "r²SCAN", "program": "dft", "energy_above_hull_meV_per_atom": 0, "magnetic_order": "none"}, "notes_on_the_results": {"notes": ["The optical frequencies at Γ are without the shift of the longitudinal modes, which takes none above the highest.", "The zone's boundary is listed only where a wave doubles the cell. The softest mode there has 92% of its kinetic energy on Cs. Cs moves furthest."]}, "run_times": {"this_property": ["r²SCAN single point (18 atoms, 4×4×4 k-mesh): 16 s on 4 vCPUs (AMD EPYC).", "r²SCAN single point, 41 runs: from 10 s (18 atoms, 4×4×4 k-mesh) to 29 s (36 atoms, 32 k-points) on 16 vCPUs (AMD EPYC), summing to 14 min.", "r²SCAN DFPT permittivity and Born charges with their ground state (18 atoms, 3×3×3 k-mesh, further k-points of its own for the field's response): 13 s on 16 vCPUs (AMD EPYC).", "phonopy, phonon spectrum and thermal properties from given force constants (18 atoms): 8 s on 4 vCPUs (Intel Xeon).", "phonopy, phonon density of states from given force constants (18 atoms): 4 s on 4 vCPUs (Intel Xeon).", "phonopy, phonon dispersion from given force constants (18 atoms): 2 s on 4 vCPUs (Intel Xeon).", "Together these used 3.8 vCPU-hours."]}}